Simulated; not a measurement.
{"formula": "Pd7Bi2Te2", "space_group": "C2/m", "property": "relaxed structure and formation energy", "method": {"name": "r²SCAN", "program": "dft", "known_error": "On compounds other than oxides and halides in our tests, it missed measured formation enthalpies by 0.06 eV per atom and volumes by 1.6% on average. Its competing phases and elements may have used any of our builds. Put on one zero, their energies agreed within 0.13 meV per atom in nine of ten, but about one magnetic run in fifty ended in another state."}, "notes": ["A learned potential took the relaxation's first steps, and DFT finished it. No distortion of lower symmetry was looked for, except any that an order of spins or orbitals brings, so the crystal may be unstable against one.", "The values with spin–orbit coupling rest on a further run, with no atom moved. All the others leave it out. In our tests on four compounds of Pb, formation energies lay 0.12 eV per atom below measured enthalpies on average without the coupling, and 0.03 below with it.", "The hull is built from a list of measured and predicted phases of these elements, in the same method. Most of those were relaxed by a learned potential and then loosely by DFT, which in a few left the potential's cell as it was.", "In our tests the cohesive energies of 22 transition metals missed by 0.4 eV per atom on average, and a compound carries its elements' errors in proportion.", "Without spin–orbit coupling, which lowers free atoms of Tl, Pb, Bi and Po, the cohesive energy is too high.", "The states at the Fermi level are averaged over about 0.1 eV.", "A label such as Pd1 counts that element's sites, in the structure's order.", "The formation energy is relative to fcc Pd (ferromagnetic in r²SCAN, unlike the real metal; the moments lower that metal by about 10 meV per Pd atom), rhombohedral Bi and trigonal Te.", "Our list of phases has no other structure of this formula, so none was compared."], "values": {"formation_energy_eV_per_atom": -0.256, "energy_above_hull_meV_per_atom": 70, "cohesive_energy_eV_per_atom": 3.69, "band_gap_eV": 0.0, "states_at_fermi_level_per_eV_per_atom": 0.27, "unenhanced_sommerfeld_coefficient_mJ_per_K2_per_mol_of_atoms": 0.64, "density_g_per_cm3": 10.78, "volume_Å3_per_atom": 19.85, "magnetic_order": "none", "formation_energy_with_spin_orbit_eV_per_atom": -0.219, "band_gap_with_spin_orbit_eV": 0.0, "states_at_fermi_level_with_spin_orbit_per_eV_per_atom": 0.28, "dimensions_of_bonding": 3, "is_polar": false, "nearest_neighbours_Å": {"Pd–Te": 2.6, "Pd–Bi": 2.71}, "neighbours": {"Pd1": "2 Te at 2.60 Å and 6 Pd (4 at 2.81 and 2 at 3.21 Å)", "Pd2": "2 Te at 2.61 and 2.72 Å, 2 Bi at 2.86 Å and 6 Pd at 2.97 to 3.21 Å", "Pd3": "2 Te at 2.69 and 2.94 Å, 3 Bi (1 at 2.71, 1 at 2.93 and 1 at 3.25 Å) and 6 Pd at 2.81 to 3.09 Å", "Bi": "10 Pd at 2.71 to 3.56 Å and 4 Te (2 at 3.64 and 2 at 3.70 Å)", "Te": "7 Pd at 2.60 to 2.94 Å and 4 Bi (2 at 3.64 and 2 at 3.70 Å)"}, "lowest_mixture_of_other_formulas": [{"formula": "Pd3Te2", "space_group": "R32", "share_of_atoms": 0.455, "formation_energy_eV_per_atom": -0.398, "structure_is_from": "OQMD"}, {"formula": "Pd5Bi2", "space_group": "C2/m", "share_of_atoms": 0.424, "formation_energy_eV_per_atom": -0.256, "structure_is_from": "the Materials Project"}, {"formula": "PdBi", "space_group": "P6_3/mmc", "share_of_atoms": 0.121, "formation_energy_eV_per_atom": -0.298, "structure_is_from": "the Materials Project"}], "energy_above_that_mixture_meV_per_atom": 70}, "structure": {"cell": {"a": 9.452, "b": 9.659, "c": 5.193, "beta": 112.9}, "sites": [["Pd", "2a", 0, 0, 0], ["Pd", "4i", 0.3343, 0, 0.4984], ["Pd", "8j", 0.1678, 0.2466, 0.1787], ["Bi", "4h", 0, 0.2515, 0.5], ["Te", "4i", 0.2664, 0, 0.9605]], "relaxed_in": "r²SCAN", "before_relaxation": {"source": "a calculated one from the Alexandria database", "space_group": "C2/m", "cell": {"a": 9.563, "b": 9.72, "c": 5.218, "beta": 113.69}, "sites": [["Pd", "2a", 0, 0, 0], ["Pd", "4i", 0.3357, 0, 0.5022], ["Pd", "8j", 0.1673, 0.2474, 0.1779], ["Bi", "4h", 0, 0.2479, 0.5], ["Te", "4i", 0.2666, 0, 0.9617]]}}, "notes_on_the_results": {"notes": ["Through its 4 Te, Bi shares edges with 4 Bi, and corners with 4 Bi (Bi–Te–Bi 171°). That count leaves out Pd.", "No lower state came from starting with parallel spins.", "Its electrons could fill whole bands, but these overlap the next by at least 1.27 eV."]}, "run_times": {"relaxation_and_ground_state": ["The learned potential PET-MAD, first guess at the structure, which DFT may not use (11 atoms): 14 s on 4 vCPUs (AMD EPYC).", "r²SCAN single point, 2 runs (11 atoms): 10 s (168 k-points, light settings) and 25 s (45 k-points, spin-polarised) on 4 vCPUs.", "r²SCAN single point, 3 runs (11 atoms): from 7 s (168 k-points, spin-polarised, light settings) to 29 s (486 k-points) on 16 vCPUs, summing to 45 s.", "r²SCAN relaxation (11 atoms, 192 k-points, 6 steps): 23 s on 16 vCPUs (Intel Xeon).", "r²SCAN single point with band energies (11 atoms, 192 k-points, bands at 276 k-points): 16 s on 16 vCPUs (AMD EPYC).", "r²SCAN single point with density of states (11 atoms, 90 k-points, 720-point k-mesh for the density of states): 11 s on 16 vCPUs (AMD EPYC).", "r²SCAN+SOC single point with density of states (11 atoms, 90 k-points, 720-point k-mesh for the density of states): 72 s on 16 vCPUs (Intel Xeon).", "Together these used 48 vCPU-minutes."]}}